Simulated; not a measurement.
{"formula": "K2US3", "space_group": "C2/m", "property": "orbital make-up of the electronic states", "method": {"name": "r²SCAN+rVV10, with Löwdin's projections of the states", "program": "our DFT code", "known_error": "In our tests on 61 crystals, our DFT code and VASP agreed within 0.05 eV on a centre and 1 point on a share nine times in ten, but another choice of orbitals often changes a share by 10 to 60% of itself, and typically moves a centre by 0.1 eV, or by 0.3 for an early metal's d and 0.7 for a metal's p."}, "notes": ["Our DFT code projects the states on free atoms' orbitals, made orthogonal by Löwdin's method, and our own script averages over energy, so counts and shares are approximate.", "A shell's centre is the mean energy of the middle 80% of its filled states, over all its element's atoms, and its marks are the means around their 10% and 90% points. Its count includes its share of the bonds, so a formally empty shell has one too.", "Energies are from the Fermi level, and states are counted down to −12 eV, or −17 for K 3p, U 6d and S 3p. A shell may have gaps between its marks, so its centre is a mean and needn't be a level. Weight in a distant band can pull a mark far out, and the centre too.", "In reality the 5f states of U are much changed by spin–orbit coupling and by correlation, which are left out, so their figures are only a rough guide.", "Densities of states are of both spins, and are converged to about 5%, except beside narrow peaks and in dips. Those at the Fermi level are averaged over about 0.1 eV, so beside a steep edge they take in its tail.", "The empty d shell of K isn't projected on, though those of Ca, Sr and Ba are. So the other atoms' figures take in part of that weight, and can read up to about a fifth higher than they would beside one of those three.", "The rest of the states lies in shells that aren't named, such as most elements' outer s, or in no orbital, as between the atoms. Most metals' empty p shells aren't projected on, so their neighbours' counts and shares take in part of that weight.", "The d shell of U is wide enough to take in part of the neighbours' states, so its weight in the filled states and at the Fermi level can be too high.", "The remaining notes are on the crystal's structure and ground state.", "A partly filled 5f shell has several states in r²SCAN, and a calculation can end in one that is up to 0.1 eV per atom above the lowest, with another gap and another ranking of the magnetic orders.", "The ground state's moments on uranium are the spins alone, without the orbital moments that spin–orbit coupling brings. The real moments on uranium, and their order, may be quite different, or they may vanish.", "r²SCAN puts the filled 5f levels of uranium too high and the empty ones too low, which can close a gap, and then makes its magnetic order unreliable.", "The ground state's two gaps alone don't show whether spin–orbit coupling has inverted the bands.", "r²SCAN+rVV10 can give a metal moments that are too large, or that the real one lacks, and can choose the wrong order."], "caution": "The crystal's structure or ground state is in some doubt; see the notes after the results.", "structure": {"cell": {"a": 7.228, "b": 12.497, "c": 7.642, "beta": 108.55}, "sites": [["K", "2a", 0, 0, 0], ["K", "2d", 0, 0.5, 0.5], ["K", "4g", 0, 0.3456, 0], ["U", "4h", 0, 0.1677, 0.5], ["S", "4i", 0.1982, 0, 0.7061], ["S", "8j", 0.2424, 0.1866, 0.2905]], "relaxed_in": "r²SCAN+rVV10", "starting_structure": "a calculated one, made by putting other elements into a structure from the Materials Project or the Crystallography Open Database and relaxing it with the learned potential PET-OMat"}, "values": {"filled_shells": {"K 3p": {"electrons_per_atom": 6.0, "centre_eV": -14.28, "lower_mark_eV": -14.5, "upper_mark_eV": -13.6}, "U 6d": {"electrons_per_atom": 2.4, "centre_eV": null, "lower_mark_eV": null, "upper_mark_eV": -2.7}, "U 5f": {"electrons_per_atom": 2.9, "centre_eV": -1.13, "lower_mark_eV": -2.8, "upper_mark_eV": -0.2}, "S 3p": {"electrons_per_atom": 4.8, "centre_eV": -2.95, "lower_mark_eV": -4.0, "upper_mark_eV": -2.2}}, "states_at_the_fermi_level_per_eV_per_atom": 0.14, "mean_states_per_eV_per_atom_in_ranges_from_the_fermi_level": {"−1.5 to 0 eV": 0.22, "−0.3 to 0 eV": 0.26, "0 to 0.3 eV": 0.19, "0 to 1.5 eV": 0.69}, "shares_at_the_fermi_level_percent": {"U 5f": 81, "S 3p": 10, "U 6d": 5, "the rest": 4}, "states_at_the_fermi_level_per_eV_per_atom_of_its_element": {"U 6d": 0.046, "U 5f": 0.69, "S 3p": 0.028}}, "ground_state": {"method": "r²SCAN+rVV10", "program": "our DFT code", "energy_above_hull_meV_per_atom": 0, "magnetic_order": "ferromagnetic", "kind_of_order_is_decided_in_this_method": false}, "notes_on_the_results": {"notes": ["Part of U 6d lies far down, among the s bands, which pull its lower mark down to −12.7 eV, and can pull its centre too, which comes out at −4.96 eV, so neither is given as a value.", "Within 1.5 eV of the Fermi level the density of states, per eV and atom and averaged over about 0.1 eV, is highest (2.48) at +1.45 eV. Unaveraged, it is under 0.002, as in a gap or a very light band, from about −1.98 to −0.87 eV.", "The remaining notes are on the crystal's structure and ground state.", "The magnetic order is undecided, since the lowest states are too close to rank with confidence.", "The ground state's bands, in r²SCAN+rVV10, touch or overlap only slightly, and that functional can close a real gap."]}, "run_times": {"this_property": ["Our DFT code, r²SCAN+rVV10 single point with density of states (12 atoms, 180 k-points, 1,089-point k-mesh for the density of states, spin-polarised): 4.6 min on 16 vCPUs (Intel Xeon)."]}}